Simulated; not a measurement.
{"formula": "Mn3Pd12Ge", "space_group": "P4/mmm", "property": "electric field gradients and quadrupole couplings", "method": {"name": "r²SCAN", "program": "our DFT code", "known_error": "In our tests on 74 crystals, none a known magnet or with a U, 83 quadrupole couplings lay typically 10% from the measured ones, but small ones can be far off, and in four salts with nearly degenerate d orbitals Fe's Mössbauer splittings were mostly 1.6 to 3 times too large."}, "notes": ["The gradients are for atoms at rest. Vzz is the tensor's principal value of largest size. A coupling is the size of eQVzz/h, for the isotope's tabulated quadrupole moment Q (Stone, IAEA, INDC(NDS)-0833, 2021). A site's number counts its element's sites in the structure's order.", "The gradients are those of the magnetic state, whose order, uneven filling of the orbitals or slight distortion can give a site a gradient or an asymmetry that the structure's symmetry forbids. Where it makes a site's atoms differ, the largest is given. An NQR line leaves out the hyperfine field of that order, which would split it.", "The remaining notes are on the crystal's structure and ground state.", "r²SCAN can give a metal moments that are too large, or that the real one lacks, and can choose the wrong order."], "caution": "Some of these results are doubtful; see the notes after them.", "structure": {"cell": {"a": 3.906, "c": 15.553}, "sites": [["Mn", "1a", 0, 0, 0], ["Mn", "2g", 0, 0, 0.2504], ["Pd", "1c", 0.5, 0.5, 0], ["Pd", "1d", 0.5, 0.5, 0.5], ["Pd", "2h", 0.5, 0.5, 0.251], ["Pd", "4i", 0, 0.5, 0.1252], ["Pd", "4i", 0, 0.5, 0.3769], ["Ge", "1b", 0, 0, 0.5]], "relaxed_in": "r²SCAN", "starting_structure": "a calculated one from the Alexandria database"}, "values": {"sites": {"Mn1": {"Vzz_1e21_V_per_m2": 0.05, "asymmetry": 0.0, "Vzz_axis": "along c", "isotope": "55Mn", "quadrupole_coupling_size_MHz": 0.421, "highest_NQR_line_MHz": 0.126}, "Mn2": {"Vzz_1e21_V_per_m2": 0.12, "asymmetry": 0.0, "Vzz_axis": "along c", "isotope": "55Mn", "quadrupole_coupling_size_MHz": 0.925, "highest_NQR_line_MHz": 0.278}, "Pd1": {"Vzz_1e21_V_per_m2": -1.41, "asymmetry": 0.0, "isotope": "105Pd", "quadrupole_coupling_size_MHz": 22.6, "highest_NQR_line_MHz": 6.77}, "Pd2": {"Vzz_1e21_V_per_m2": -5.68, "asymmetry": 0.0, "isotope": "105Pd", "quadrupole_coupling_size_MHz": 90.6, "highest_NQR_line_MHz": 27.2}, "Pd3": {"Vzz_1e21_V_per_m2": -2.23, "asymmetry": 0.0, "isotope": "105Pd", "quadrupole_coupling_size_MHz": 35.6, "highest_NQR_line_MHz": 10.7}, "Pd4": {"Vzz_1e21_V_per_m2": -1.94, "asymmetry": 0.13, "isotope": "105Pd", "quadrupole_coupling_size_MHz": 31.0, "highest_NQR_line_MHz": 9.26}, "Pd5": {"Vzz_1e21_V_per_m2": -4.85, "asymmetry": 0.11, "isotope": "105Pd", "quadrupole_coupling_size_MHz": 77.5, "highest_NQR_line_MHz": 23.2}, "Ge": {"Vzz_1e21_V_per_m2": -0.67, "asymmetry": 0.0, "isotope": "73Ge", "quadrupole_coupling_size_MHz": 3.17, "highest_NQR_line_MHz": 0.529}}}, "ground_state": {"method": "r²SCAN", "program": "our DFT code", "energy_above_hull_meV_per_atom": 29, "magnetic_order": "ferromagnetic", "kind_of_order_is_decided_in_this_method": false}, "notes_on_the_results": {"notes": ["At Mn1, a coarser mesh of k-points changes the gradient by 76%.", "By Löwdin's projections, Mn1's d orbitals hold 5.43 electrons, and dxy + dx²−y² − (dxz + dyz)/2 − dz² is 0.00, with z along the axis of Vzz; Mn2's d orbitals hold 5.42 electrons, and dxy + dx²−y² − (dxz + dyz)/2 − dz² is 0.00, with z along the axis of Vzz. These counts move charge from anions to cations, so they compare only between sites with like neighbours, and to about 0.03 electron. A positive imbalance makes Vzz more positive, but uneven p orbitals, which aren't counted, often outweigh it.", "The gradient at Pd1, Pd2, Pd3, Pd4 and Pd5 is what is left of large parts that cancel. In our repeats of gradients over 0.3 × 10²¹ V/m² that passed our other checks, our DFT code's and VASP's sizes differed by over a quarter at 3 of 36 sites of Pd and 12 of 55 of Pt.", "At Pd1, Pd2, Pd3, Pd4, Pd5 and Ge, a coarser mesh of k-points may change the gradient by up to a quarter, or by 0.04 × 10²¹ V/m² where it is small.", "The remaining notes are on the crystal's structure and ground state.", "The magnetic order is undecided, since the lowest states are too close to rank with confidence."]}, "run_times": {"this_property": ["Our DFT code, r²SCAN single point with electric field gradients, 2 runs (16 atoms, spin-polarised): 48 s (392 k-points) and 81 s (768 k-points) on 16 vCPUs (AMD EPYC).", "Our DFT code, r²SCAN single point (16 atoms, 1,152 k-points, spin-polarised): 3.3 min on 16 vCPUs (Intel Xeon).", "Together these used 87 vCPU-minutes."]}}